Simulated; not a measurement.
{"step": "Ta(NH2)(Cp)* → Ta(Cp)* + NH2*", "abbreviations": {"Cp": "cyclopentadienyl, C5H5"}, "face": "ε-TaN(10-11)", "about": "Part of a network of reactions for the thermal atomic layer deposition of TaN on itself. The slab was cut from the crystal at rev-vdW-DF2's lattice (a = 5.210, c = 2.913 Å), and is 9.2 Å thick, with its lowest 58% of atoms held and N outermost. In rev-vdW-DF2 it had the lowest surface energy of 12 endings with the film's own formula, of 4 low-index faces that aren't polar, each in its smallest cell. In rev-vdW-DF2's tests of this slab with Cl, CO and an adatom, a finer k-mesh than the energies' moved an energy of adsorption by up to 0.02 eV (0.7%), a wider cell (where the site was the same) by 0.006 eV (0.3%), and more held layers by 0.03 eV (1.1%), where the percentages are of those energies' mean size. Vibrations are taken on a rigid slab, so by the reduced mass the stretch of a bond to one of its N, other than H's, can be a quarter or more too low. The film is taken to be this form of the crystal, though it may grow in another, or be amorphous.", "method": "Plane-wave PAW DFT in our DFT code. rev-vdW-DF2 made the structures and vibrations, from starts that learned potentials proposed, and r²SCAN+rVV10, optB88-vdW and RPBE are single points on those structures. optB88-vdW is close kin to rev-vdW-DF2, so their agreement shows little, and RPBE has no dispersion, so it binds large fragments too weakly. A star marks what is adsorbed. Each fragment is alone in its cell on a clean face, where a film that grows is crowded and rough. Energies are electronic, with no zero-point energy unless they say so. The slab is Ta48N48, with its lowest 56 atoms held, in a cell of 1.12 nm² by 27.5 Å, with a dipole correction. Its k-mesh is 2×2 shifted for structures and 3×3 shifted for energies, which are extrapolated from a Gaussian smearing of 0.2 eV. Each energy had a search for lower electronic states. rev-vdW-DF2's also tested for a magnet, and the other methods have spin only where it found one. Wavenumbers are with the slab held still, so by the reduced mass the stretch of a bond to one of its atoms is too low, by up to about half where that atom is much the lighter. Reactants and products are each at their lowest found, and apart, from runs that aren't among those timed here. Atoms count as bonded within 1.22 times the sum of their covalent radii plus 0.1 Å, and hollows of different stacking aren't told apart.", "search": "The learned potential PET-MAD began 18 scans and 40 guesses with the bonds half made, and refined the lowest, which it also tried at 24 other places. Another learned potential climbed from 32 copies of the lowest tops. DFT tried 3 of the lowest paths, and a lower one may exist. Moves between sites and conformers are taken to be faster than the step. One calculator jumped between all these structures, which is the likely cause of any warning on its trajectory's energy.", "known_errors": ["Against 15 barriers of small molecules on Ru, Rh, Ir and NiAl, derived from measurements (three are those of functionals that match molecular beams, one of them RPBE), the mean absolute error was 0.41 eV (46% of the mean size) in rev-vdW-DF2, 0.50 (55%) in r²SCAN+rVV10, 0.35 (39%) in optB88-vdW and 0.16 (18%) in RPBE. On average rev-vdW-DF2 put the 7 from the gas 0.56 eV (77%) too low, the 5 splittings on the surface 0.29 eV (31%) too low and the 3 recombinations 0.28 eV (22%) too high. In rev-vdW-DF2, 29 differences between them of over 0.2 eV (0.87 on average) were 58% off, and 86% had the right sign. So rev-vdW-DF2 missed our pass mark (0.2 eV and 25%, with differences under 50% off and 85% right in sign). RPBE met it. Trends between faces are barely tested. No measured case had a halogen, a precursor or a large ligand, or was on Mo or a silicide.", "In all 26 whole reactions that were checked against tabulated enthalpies (of metal halides, carbonyls and RuO₄), all four methods put the way from the gaseous precursor to the film too far uphill, by a mean 1.6 to 1.9 eV a molecule (47% to 57% of the mean size). Their spread doesn't show this error, and how it's shared among the steps is unknown.", "A random 162 steps were searched again on PET-MAD alone, about three times as hard and from another seed. In rev-vdW-DF2 its top was over 0.1 eV lower (about 14% of a typical barrier) in 24, and that much higher in 11. Only 10 of the lower ones were converged saddles that lead to the products, and those were at most 0.5 eV lower.", "As a test of the program alone, VASP made r²SCAN+rVV10 single points on the same structures for 1099 steps of smaller fragments without spin. Its barriers differed from our DFT code's by a mean 0.004 eV (0.6% of their mean size), and by at most 0.03."], "outcome": "The top is a saddle that was converged on DFT's forces, with a negative curvature along its mode. DFT relaxations from its two sides gave the structures before and after it. Those could stop at 0.05 eV/Å, so either may be a shelf and no true minimum.", "top_above_the_reactants_eV": {"rev-vdW-DF2": 0.56, "r²SCAN+rVV10": 0.61, "optB88-vdW": 0.49, "RPBE": 0.34, "range": "0.27 eV, 54% of their mean size (0.12 eV without RPBE)"}, "reaction_energy_eV": {"rev-vdW-DF2": -0.4, "r²SCAN+rVV10": -0.43, "optB88-vdW": -0.44, "RPBE": -0.57, "range": "0.17 eV, 37% of their mean size (0.04 eV without RPBE)", "signs": "agree"}, "rates": {"about": "By transition-state theory, at kT/h over the highest in free energy of the top and the two sides, with no tunnelling, diffusion or count of equivalent paths. Where two fragments meet, a constant is per site, and is to be multiplied by both coverages. The adsorbate's atoms vibrate harmonically on a rigid slab, with imaginary modes and those under 50 cm⁻¹ raised to that, which understates the entropy of what is loosely bound.", "°C": [200, 300, 400], "forward": {"rev-vdW-DF2_zero_point_change_to_the_top_eV": -0.03, "rev-vdW-DF2_prefactor_over_the_top_at_300_°C_per_s": "1.4e+13", "log10_rate_constant_per_s": {"rev-vdW-DF2": [7.4, 8.5, 9.2], "r²SCAN+rVV10": [6.9, 8.0, 8.8], "optB88-vdW": [8.1, 9.0, 9.7], "RPBE": [9.8, 10.4, 10.9], "range": [2.9, 2.4, 2.1], "range_without_RPBE": [1.2, 1.0, 0.9]}}, "backward": {"rev-vdW-DF2_zero_point_change_to_the_top_eV": -0.05, "rev-vdW-DF2_prefactor_over_the_top_at_300_°C_per_s": "1.1e+13", "log10_rate_constant_per_s": {"rev-vdW-DF2": [3.4, 5.1, 6.3], "r²SCAN+rVV10": [2.6, 4.4, 5.8], "optB88-vdW": [3.6, 5.3, 6.5], "RPBE": [3.9, 5.5, 6.7], "range": [1.3, 1.1, 0.9], "range_without_RPBE": [1.0, 0.9, 0.7]}}}, "in_rev-vdW-DF2": {"apart": {"Ta(NH2)(Cp)*": "Ta to 2 N and 4 Ta; C to 1 Ta; N to 2 Ta", "Ta(Cp)*": "Ta to 2 N and 4 Ta; C to 1 Ta", "NH2*": "N to 2 Ta"}, "along_the_path": {"before": {"eV_against_the_top_on_the_structures_mesh": -0.55, "parting_Ta1–N12_Å": 2.54, "bonded": "Ta to 2 N and 4 Ta; C to 1 Ta; N to 2 Ta"}, "top": {"eV_against_the_top_on_the_structures_mesh": 0.0, "parting_Ta1–N12_Å": 3.55, "bonded": "Ta to 2 N and 4 Ta; C to 1 Ta; N to 1 Ta"}, "after": {"eV_against_the_top_on_the_structures_mesh": -0.83, "parting_Ta1–N12_Å": 4.38, "bonded": "Ta to 2 N and 4 Ta; C to 1 Ta; N to 2 Ta"}}, "at_the_top": {"bonds_to_the_slab_Å": {"Ta1–N(s)": [2.03, 2.11], "Ta1–Ta(s)": [2.79, 2.94, 2.98, 3.59], "C10–Ta(s)": [2.66], "N12–Ta(s)": [2.04]}, "own_bonds_Å": {"Ta1–C2": 2.33, "Ta1–C4": 2.42, "C2–C4": 1.42, "Ta1–C6": 2.42, "C4–C6": 1.43, "Ta1–C8": 2.41, "C6–C8": 1.42, "Ta1–C10": 2.3, "C2–C10": 1.46, "C8–C10": 1.45}, "bader_charge_e": 0.14, "bader_charges_e": {"Ta1": 1.34, "C2": -0.17, "C4": -0.15, "C6": -0.16, "C8": -0.17, "C10": -0.29, "N12": -1.25}, "work_function_eV": {"clean": 4.28, "with_it": 3.63}, "d_band_centre_of_the_bonded_atoms_when_clean_eV": 0.92, "largest_move_of_a_slab_atom_Å": 0.2, "wavenumbers_cm-1": "119i 48 70 92 116 136 147 153 294 320 332 409 516 550 556 574 588 742 761 785 799 819 854 870 937 971 1023 1043 1077 1211 1286 1348 1382 1392 1478 2960 3122 3138 3149 3152 3359 3450", "structure_Å": "Ta1 0.00 0.00 1.04; C2 1.27 -1.35 2.45; H3 1.59 -2.36 2.20; C4 0.16 -0.97 3.25; H5 -0.61 -1.63 3.63; C6 0.19 0.45 3.40; H7 -0.55 1.04 3.94; C8 1.36 0.96 2.78; H9 1.67 2.00 2.74; C10 2.02 -0.14 2.12; H11 3.07 -0.15 1.78; N12 -2.97 1.94 1.28; H13 -3.51 1.13 1.59; H14 -2.33 2.22 2.02; Ta(s) -1.82 0.38 -1.29; Ta(s) 0.11 3.03 -0.88; Ta(s) 0.16 -2.25 -0.84; N(s) 0.20 0.99 -0.82; Ta(s) 2.32 0.30 -0.49; N(s) -1.42 -1.17 0.18; Ta(s) -3.09 3.03 -0.44"}}, "run_times": ["a search for a fragment's poses with the learned potential PET-MAD (110 atoms): 842 s on 16 vCPUs (AMD EPYC).", "a search for a step's saddles with the learned potential PET-MAD (110 atoms): 859 s on 16 vCPUs (Intel Xeon).", "rev-vdW-DF2 search for a saddle and its ends in our DFT code, with the learned potential PET-MAD choosing the steps, 2 runs (110 atoms): 1,205 to 2,449 s each on 16 vCPUs (AMD EPYC, Intel Xeon).", "rev-vdW-DF2 relaxation of a slab in our DFT code (96 atoms): 72 s on 16 vCPUs (AMD EPYC).", "rev-vdW-DF2 single point on a slab in our DFT code, with a search for lower electronic states, 3 runs (96 to 110 atoms): 88 to 900 s each on 16 vCPUs (AMD EPYC, Intel Xeon).", "r²SCAN+rVV10 single point on a slab in our DFT code, with a search for lower electronic states, 2 runs (96 to 110 atoms): 280 to 350 s each on 16 vCPUs (AMD EPYC).", "optB88-vdW single point on a slab in our DFT code, with a search for lower electronic states, 2 runs (96 to 110 atoms): 127 to 176 s each on 16 vCPUs (AMD EPYC, Intel Xeon).", "RPBE single point on a slab in our DFT code, with a search for lower electronic states, 2 runs (96 to 110 atoms): 103 to 109 s each on 16 vCPUs (AMD EPYC, Intel Xeon).", "searches for saddles and their ends with a learned potential, and not DFT (110 atoms): 27 s on one shared H100.", "rev-vdW-DF2 force constants of an adsorbate by finite differences in our DFT code, 3 runs (110 atoms): 930 to 2,675 s each on 16 vCPUs (AMD EPYC, Intel Xeon)."]}